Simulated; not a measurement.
{"formula": "Mg2SnSiAs4", "space_group": "I-4", "property": "spin–orbit splittings at the band edges", "method": {"name": "r²SCAN with spin–orbit coupling", "program": "dft", "known_error": "In our tests on 11 semiconductors with no atom heavier than tellurium, r²SCAN's split-off energies were typically 5% under the measured ones (in Carrier and Wei, arXiv:cond-mat/0403409), while its gaps are usually too narrow, and its spin splittings have had only one test against measurement (Sakano et al., arXiv:1205.3005)."}, "notes": ["The bands, and so the gap, were made self-consistent with spin–orbit coupling, with no atom moved.", "The remaining notes are on the crystal's structure and ground state.", "The gap in r²SCAN+rVV10 is typically 20 to 30% too narrow, by our tests."], "values": {"r²SCAN_gap_without_the_coupling_eV": 1.61, "r²SCAN_gap_with_the_coupling_eV": 1.55, "valence_top_at": "Γ", "conduction_bottom_at": "Γ", "valence_split_off_energy_eV": 0.29, "valence_spin_splitting_meV": 0, "valence_spin_splitting_coefficient_α_eV_Å": 0.06, "conduction_spin_splitting_meV": 0, "conduction_spin_splitting_coefficient_α_eV_Å": "under 0.05"}, "structure": {"cell": {"a": 5.98, "c": 11.289}, "sites": [["Mg", "2a", 0, 0, 0], ["Mg", "2c", 0, 0.5, 0.25], ["Sn", "2b", 0, 0, 0.5], ["Si", "2d", 0, 0.5, 0.75], ["As", "8g", 0.2298, 0.268, 0.8665]], "relaxed_in": "r²SCAN+rVV10", "starting_structure": "a calculated one from the Open Quantum Materials Database"}, "ground_state": {"method": "r²SCAN+rVV10", "program": "dft", "energy_above_hull_meV_per_atom": 3, "magnetic_order": "none"}, "notes_on_the_results": {"notes": ["Without the coupling, the valence edge at Γ has three levels within 95 meV. With it, the second pair of levels there lies 69 meV lower than the first, and the third 336 meV lower. That fits one threefold level which the crystal field has split, with a split-off energy of 292 meV, though the levels' orbitals weren't examined.", "Without the coupling, the conduction edge isn't a threefold level that lies clear of the other bands, so it gets no split-off energy.", "Spins at the valence edge: the band's two branches lie within 1 meV of each other. Near Γ they part by 2αk, with a linear coefficient α of 0.06 eV Å across [0 0 1] and next to nothing along it. The spins turn the opposite way to k as k goes round the point, in Dresselhaus's pattern. Their component along any one axis makes up at most 50% of their squared length, with each direction of k weighted by its splitting squared.", "Spins at the conduction edge: the band's two branches lie within 1 meV of each other. Near Γ they have no splitting that is linear in k, or one with a coefficient under 0.05 eV Å."]}, "run_times": {"this_property": ["r²SCAN single point, 2 runs (8 atoms): 6 s (4×4×4 k-mesh) and 11 s (200 k-points) on 4 vCPUs (AMD EPYC).", "r²SCAN single point with band energies, 2 runs (8 atoms, 4×4×4 k-mesh): 9 s (bands at 18 k-points) and 18 s (bands at 62 k-points) on 4 vCPUs (AMD EPYC).", "r²SCAN+SOC single point with band energies (8 atoms, 4×4×4 k-mesh, with a search for the band edges): 1.9 min on 16 vCPUs (AMD EPYC).", "Together these used 34 vCPU-minutes."]}}